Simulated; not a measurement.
{"formula": "Li4(OH)3Br", "space_group": "P2_1/m", "property": "Seebeck coefficient against doping and temperature", "of": {"carriers": "holes"}, "method": {"name": "Boltzmann equation at a constant relaxation time, on r²SCAN's bands with spin–orbit coupling", "program": "The DFT code and BoltzTraP2 26.3.1", "known_error": "In our only tests with gaps over 1 eV in r²SCAN, on three oxides and TiCoSb, whose gaps reach 2.2 eV, it fell short of all 14 measured coefficients, typically by a third."}, "notes": ["BoltzTraP2 interpolated the bands from 134 k-points that symmetry leaves distinct, and misses further points near the edges by about 1 meV.", "Each mass is that of one parabolic band with as many holes and the same conductivity or Seebeck coefficient.", "The values without an axis are for grains of all orientations side by side. In so low a symmetry the axes are the conductivity's principal ones, which are found anew at each doping and temperature.", "While one sign of carrier conducts, the coefficient depends on how the relaxation time changes with energy, and not on its length. The second set of values has scattering in proportion to the density of states, which in doped crystals missed measurements by more, nearly always falling short, and sometimes had the wrong sign.", "Doping only moves the Fermi level in the static crystal's bands, which is crude at 10²¹ per cm³. Phonon drag and polarons are left out, and whether the crystal can be so doped or so heated isn't calculated.", "The remaining notes are on the crystal's structure and ground state.", "The gap in r²SCAN is typically 20 to 30% too narrow, by our tests."], "caution": "Some of these results are doubtful; see the notes after them.", "structure": {"cell": {"a": 5.385, "b": 7.536, "c": 6.489, "beta": 93.14}, "sites": [["Li", "2e", 0.0732, 0.25, 0.4226], ["Li", "2e", 0.4007, 0.25, 0.19], ["Li", "4f", 0.3503, 0.5216, 0.6339], ["O", "2e", 0.7543, 0.25, 0.2669], ["O", "4f", 0.2896, 0.0552, 0.3539], ["H", "2e", 0.8351, 0.25, 0.1378], ["H", "4f", 0.1948, 0.5301, 0.272], ["Br", "2e", 0.1704, 0.25, 0.8339]], "relaxed_in": "r²SCAN", "starting_structure": "a measured one from the Crystallography Open Database"}, "values": {"net_doping_per_cm3": [1e+18, 1e+19, 1e+20, 1e+21], "seebeck_coefficient_microvolt_per_K": {"300 K": [709, 511, 318, 151], "600 K": [818, 619, 422, 229], "900 K": [867, 669, 471, 275]}, "seebeck_coefficient_with_scattering_by_density_of_states_microvolt_per_K": {"300 K": [604, 406, 213, 51], "600 K": [737, 539, 342, 156], "900 K": [808, 609, 412, 220]}, "seebeck_coefficient_by_axis_microvolt_per_K": {"best conducting": {"300 K": [678, 480, 287, 169], "600 K": [829, 630, 432, 238], "900 K": [878, 679, 481, 285]}, "second": {"300 K": [735, 537, 346, 117], "600 K": [830, 632, 434, 241], "900 K": [869, 670, 472, 275]}, "third": {"300 K": [724, 525, 329, 169], "600 K": [792, 593, 396, 205], "900 K": [851, 653, 455, 261]}}, "conductivity_over_relaxation_time_1e18_per_ohm_m_s": {"300 K": [0.0034, 0.033, 0.32, 2.4], "600 K": [0.0016, 0.016, 0.16, 1.4], "900 K": [0.0011, 0.011, 0.11, 1.0]}, "conductivity_over_relaxation_time_by_axis_1e18_per_ohm_m_s": {"best conducting": {"300 K": [0.004, 0.04, 0.37, 2.6], "600 K": [0.0017, 0.017, 0.17, 1.6], "900 K": [0.0012, 0.012, 0.12, 1.2]}, "second": {"300 K": [0.0031, 0.031, 0.3, 2.4], "600 K": [0.0016, 0.016, 0.16, 1.4], "900 K": [0.0011, 0.011, 0.11, 1.1]}, "third": {"300 K": [0.003, 0.029, 0.28, 2.2], "600 K": [0.0015, 0.015, 0.15, 1.2], "900 K": [0.00093, 0.0093, 0.092, 0.85]}}, "fermi_level_below_the_valence_band_top_eV": {"300 K": [-0.15, -0.09, -0.03, 0.04], "600 K": [-0.38, -0.26, -0.15, -0.02], "900 K": [-0.63, -0.46, -0.28, -0.09]}, "conductivity_mass_in_electron_masses": {"300 K": [8.4, 8.4, 8.8, 12], "600 K": [18, 18, 18, 20], "900 K": [26, 26, 26, 27]}, "seebeck_mass_in_electron_masses": {"300 K": [5.3, 5.3, 5.5, 6.2], "600 K": [6.2, 6.2, 6.2, 6.2], "900 K": [6.0, 6.0, 6.0, 6.0]}, "highest_power_factor_over_relaxation_time_1e10_W_per_m_K2_s": {"300 K": 5.6, "600 K": 7.5, "900 K": 7.8}, "doping_at_that_power_factor_per_cm3": {"300 K": 9e+20, "600 K": 1e+21, "900 K": 1e+21}, "seebeck_coefficient_at_that_power_factor_microvolt_per_K": {"300 K": 161, "600 K": 229, "900 K": 275}, "gap_of_these_bands_eV": 5.19}, "ground_state": {"method": "r²SCAN", "program": "dft", "energy_above_hull_meV_per_atom": 0, "magnetic_order": "none"}, "notes_on_the_results": {"notes": ["The holes are so heavy that they may hop rather than move in bands, which the calculation assumes.", "The bands have a gap of 5.19 eV, against a gap of 5.23 eV without spin–orbit coupling.", "Within 0.3 eV of their top, the valence bands have maxima at Γ (one valley), at Γ (one valley, 0.07 eV lower), at Γ (one valley, 0.11 eV lower), at the zone-boundary point k = (0, 0, 0.5) (one valley, 0.20 eV lower) and further off at other points. Here k is in the reciprocal axes of the conventional cell. Valleys with a barrier of under 15 meV between them count as one.", "The highest power factor is sought among the dopings of 10¹⁷ to 10²¹ per cm³ that give the coefficient the carriers' own sign, and leave the Fermi level within 0.5 eV of the gap. At 600 and 900 K it is still rising at one of those limits."]}, "run_times": {"this_property": ["r²SCAN+SOC single point with band energies, 3 runs (22 atoms, 36 k-points): from 11 s (bands at 41 k-points) to 17 s (bands at 61 k-points) on 16 vCPUs (AMD EPYC), summing to 41 s.", "BoltzTraP2, band interpolation and Boltzmann transport (22 atoms, 16 bands, 134 irreducible k-points): 6 s on 4 vCPUs (AMD EPYC).", "BoltzTraP2, band interpolation and search for valleys (22 atoms, 16 bands, 134 irreducible k-points): 3 s on 4 vCPUs (AMD EPYC).", "Together these used 12 vCPU-minutes."]}}